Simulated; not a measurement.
{"property": "XPS core-level shifts at a defect", "host": "silicon", "formula": "Si", "space_group": "Fd-3m", "defect": "In on a site of Si next to an interstitial Ni", "symbol": "In_Si–Ni_i(-1)", "charge": -1, "series": ["Core-level shifts of In in silicon", "Core-level shifts of Ni in silicon", "Core-level shifts of the host's atoms around a guest on a site of Si next to an interstitial Ni in silicon"], "method": "Every value is calculated by DFT, and not measured, in the plane-wave PAW program VASP 6.6.1. The cell has 216 sites, on a lattice from r²SCAN in our DFT code, with one mean-value k-point, a cutoff of 320 eV, a finer grid for the density than usual and the PAW files In_d, Ni and Si_GW. The start is the lowest state of this charge in an earlier search of many sites, shapes and spins, in r²SCAN and HSE06. Its relaxation is in the meta-GGA r²SCAN, as a closed shell. That state's bonds, charges and core levels are used to choose at most three atoms, within 5.5 Å of the defect. On that structure, r²SCAN, the screened hybrid HSE06 and the GGA PBEsol give each one's binding energy as the difference of two total energies (ΔSCF), without and with a whole core hole. Its electron leaves the cell, the valence electrons relax, and the atoms and the other core electrons are held. The hole has no spin, and there is no spin–orbit coupling. Such an energy holds a constant of the PAW file, so only its shift is given, from a reference in the same supercell. Our own code aligns each cell with the perfect one by its far atoms' core levels, and takes out the potential of a charged defect's images, as Kumagai and Oba's point charges (Phys. Rev. B 89, 195205) in the crystal's calculated static permittivity. The warm-ups start from neutral atoms' density, which in a charged cell draws a harmless warning from VASP's mixer (BRMIX).", "definitions": "A positive shift is to a higher binding energy. It's that between two peaks of one sample, with one Fermi level, in the limit of few defects. A defect that moves the Fermi level also moves all the peaks together, which isn't counted. A charged defect's own potential is counted, with no screening by free carriers or by a nearby defect of the other sign. The initial-state part is from the Kohn–Sham core level in the ground state, and the screening part is the rest, which is negative where the electrons screen the hole better than at the reference. The final state is the one that an SCF with a closed shell reached, and there are no satellites, widths or intensities. Few atoms lie beside a dilute defect, so a shift doesn't show that its peak could be seen. A small v is a vacancy.", "lab_check": "This method missed its lab check, whose mark was a mean miss of 25%. On 36 shifts of a host's atom with one or two known bonds changed, r²SCAN's mean miss was 0.63 eV, or 56% of the measured shifts' mean size (59% in HSE06 and 52% in PBEsol). Of the 34 that were measured at 0.3 eV or more, it gave 33 the right sign and 1 almost no shift, but it gave the smaller shift of Si–H in silicon the wrong sign. All are lines of O, C, Si, Ge or As, so no metal's line was checked, and none was measured at a lone defect in a bulk crystal. They are of the same bond at a surface, at an interface or in a film, where its strain, screening and charge differ. Our shift was too large in 13 of the 14 where our defect was charged (mostly O–H), and too small in 15 of the 22 where it was neutral. On 6 shifts between two forms of a guest, mostly in heavily doped or implanted samples, r²SCAN's mean miss was 2.55 eV (89%), with every sign right. Most of that miss is from two shifts in SiO₂ between forms of opposite charge, which it made about 2.5 times too large.", "known_error": "In our tests in r²SCAN, a cell about twice as large moved 35 shifts at 16 charged defects by a mean 0.02 eV (1.5% of their mean size) and at most 0.08, and 12 shifts at 6 neutral ones by a mean 0.04 eV (6%) and at most 0.15, at a deep defect in silicon. A cutoff of 600 eV with harder PAW files for the light elements moved 20 shifts by a mean 0.01 eV (0.7%). Like atoms' core levels in the perfect cells differ by up to 0.04 eV, and mostly by under 0.01, so a shift of under 0.1 eV means little. Searching 61 defects again, with three times the random moves, found a lower state at 7 of their 183 stable charges (4%).", "notes": ["With one k-point, atoms that should be alike beside a deep defect in silicon can differ in their places and shifts, and the most shifted of them is the one given. ", "In our tests on a few gas molecules, the frozen core of this PAW file for Si made Si 2p shifts about 10% larger than all-electron ΔSCF's in PySCF with bonds to F or Cl, and about 20% with bonds to O."], "lines": [{"line": "In 3d", "atom": "In1", "which": "the defect's own In", "neighbours_in_r²SCAN": "4 Si at 2.53 Å and 1 Ni at 3.07 Å", "against": "the line of In_Si(-1) in the same crystal", "shift_eV": {"r²SCAN": 0.07, "HSE06": 0.07, "PBEsol": 0.06}, "agreement_between_methods": "The three methods agree that it's within 0.1 eV of zero. They span 0.01 eV.", "parts_in_r²SCAN_eV": {"initial_state": 0.09, "screening": -0.02}, "alignment_and_images_included_in_r²SCAN_eV": 0.03, "reference_sites_in_r²SCAN": [{"neighbours": "4 Si at 2.52 Å"}]}, {"line": "Ni 2p", "atom": "Ni2", "which": "the defect's own Ni", "neighbours_in_r²SCAN": "6 Si at 2.32 to 2.37 Å and 1 In at 3.07 Å", "against": "the line of Ni_i(0) in the same crystal", "shift_eV": {"r²SCAN": -0.38, "HSE06": -0.42, "PBEsol": -0.37}, "agreement_between_methods": "The three methods agree on the sign. They span 0.05 eV, or 13% of their mean size.", "parts_in_r²SCAN_eV": {"initial_state": -0.32, "screening": -0.06}, "alignment_and_images_included_in_r²SCAN_eV": -0.19, "reference_sites_in_r²SCAN": [{"neighbours": "6 Si at 2.29 to 2.35 Å"}]}, {"line": "Si 2p", "atom": "Si9", "which": "the Si whose bonds the defect changes most, or one of several such, which is on or near a site of its own, 2.5 Å from the nearest part of the defect", "neighbours_in_r²SCAN": "3 Si at 2.32 to 2.33 Å and 1 In at 2.53 Å", "against": "the line of Si in the perfect crystal", "shift_eV": {"r²SCAN": -0.84, "HSE06": -0.86, "PBEsol": -0.76}, "agreement_between_methods": "The three methods agree on the sign. They span 0.10 eV, or 12% of their mean size.", "parts_in_r²SCAN_eV": {"initial_state": -0.76, "screening": -0.08}, "alignment_and_images_included_in_r²SCAN_eV": -0.15, "reference_sites_in_r²SCAN": [{"neighbours": "4 Si at 2.36 Å"}]}], "structure_in_r²SCAN": {"shape": "One In lies on a 4-fold site of Si, with 4 Si at 2.53 Å and 1 Ni at 3.07 Å. One Ni lies between the sites, with 6 Si at 2.32 to 2.37 Å and 1 In at 3.07 Å. Those two atoms are 3.07 Å apart.", "largest_force_eV_per_Å": 0.04, "triplet_above_the_closed_shell_at_this_structure_and_k_point_eV": 0.92, "nearest_and_most_shifted_atoms": {"columns": "atom, x, y and z (Å from the defect's middle), and initial-state shift (eV; In 3d, Ni 2p and Si 2p) from its own site in the perfect crystal, or for one of the defect's own atoms from its reference", "rows": ["In1 0.887 -0.885 -0.886 +0.09", "Ni2 -0.886 0.885 0.887 -0.32", "Si3 -1.850 -0.989 1.850 -0.28", "Si4 -1.849 1.852 -0.988 -0.27", "Si5 0.989 1.852 1.849 -0.27", "Si6 -3.178 0.452 0.455 -0.18", "Si7 -0.455 0.452 3.179 -0.18", "Si8 -0.454 3.179 0.454 -0.19", "Si9 2.399 0.543 0.546 -0.76", "Si10 -0.545 0.543 -2.399 -0.76", "Si11 2.344 -2.344 -2.344 -0.69", "Si12 -0.544 -2.401 0.544 -0.74", "Si13 -1.810 1.810 4.537 -0.20", "Si14 -4.537 1.810 1.810 -0.20", "Si15 -1.811 4.538 1.811 -0.20", "Si16 3.677 1.838 -0.905 -0.33", "Si17 0.905 1.838 -3.677 -0.33", "Si18 -1.840 -0.905 -3.679 -0.33", "Si19 3.679 -0.905 1.840 -0.33"]}, "references": {"In_Si(-1)": "One In lies on a 4-fold site of Si, with 4 Si at 2.52 Å.", "Ni_i(0)": "One Ni lies between the sites, with 6 Si at 2.29 to 2.35 Å."}, "primitive_cell_Å": ["0.0000 2.7221 -2.7221", "-2.7221 -2.7221 0.0000", "0.0000 2.7221 2.7221"], "supercell_matrix": [[-3, -6, -3], [-3, 0, 3], [-3, 0, -3]], "nearest_image_Å": 16.3}, "run_times": ["r²SCAN relaxation in VASP, with core levels and a triplet's single point, 3 runs (216 to 217 atoms): 1,149 to 3,652 s each on 16 vCPUs (AMD EPYC, Intel Xeon).", "r²SCAN relaxation of the perfect cell in VASP, with core levels (216 atoms): 389 s on 16 vCPUs (AMD EPYC).", "r²SCAN single point in VASP, and its Bader charges in critic2 (216 atoms): 1,097 s on 16 vCPUs (AMD EPYC).", "r²SCAN single points without a core hole and with each, in VASP, from a semilocal warm-up, 4 runs (216 to 217 atoms): 558 to 3,194 s each on 16 vCPUs (AMD EPYC).", "HSE06 single point without a core hole, in VASP, from a semilocal warm-up, 4 runs (216 to 217 atoms): 1,186 to 2,989 s each on 16 vCPUs (AMD EPYC).", "HSE06 single point with a core hole, in VASP, from a semilocal warm-up, 6 runs (216 to 217 atoms): 1,091 to 1,740 s each on 16 vCPUs (AMD EPYC, Intel Xeon).", "PBEsol single points without a core hole and with each, in VASP, from a semilocal warm-up, 4 runs (216 to 217 atoms): 687 to 2,539 s each on 16 vCPUs (AMD EPYC).", "PBEsol single point without a core hole, in VASP, from a semilocal warm-up (216 atoms): 176 s on 16 vCPUs (AMD EPYC)."]}